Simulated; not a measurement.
{"formula": "NaSr3NbO6", "space_group": "R-3c", "property": "orbital make-up of the electronic states", "method": {"name": "r²SCAN, with Löwdin's projections of the states", "program": "our DFT code", "known_error": "In our tests on 61 crystals, our DFT code and VASP agreed within 0.05 eV on a centre and 1 point on a share nine times in ten, but another choice of orbitals often changes a share by 10 to 60% of itself, and typically moves a centre by 0.1 eV, or by 0.3 for an early metal's d and 0.7 for a metal's p."}, "notes": ["Our DFT code projects the states on free atoms' orbitals, made orthogonal by Löwdin's method, and our own script averages over energy, so counts and shares are approximate.", "A shell's centre is the mean energy of the middle 80% of its filled states, over all its element's atoms, and its marks are the means around their 10% and 90% points. Its count includes its share of the bonds, so a formally empty shell has one too.", "What a shell has below the lowest energy that is counted, as in the 2s bands of N, O and F, is left out, so its count can be short.", "Energies are from the valence-band top, and states are counted down to −12 eV. A shell may have gaps between its marks, so its centre is a mean and needn't be a level. Weight in a distant band can pull a mark far out, and the centre too.", "The shares of the highest filled and the lowest empty state are means over any states that are degenerate with them. Those within 0.3 eV can differ, since a flatter band nearby can outweigh that state.", "The rest of the states lies in shells that aren't named, such as most elements' outer s, or in no orbital, as between the atoms. Most metals' empty p shells aren't projected on, so their neighbours' counts and shares take in part of that weight.", "The empty d shell of Sr is projected on for the shares, and not for the counts.", "The d shell of Sr is wide enough to take in part of the neighbours' states, so its weight in the filled states can be too high.", "The remaining notes are on the crystal's structure and ground state.", "In a wide-gap oxide of Ti, V, Nb, Ta, Mo or W, the gap in r²SCAN is typically 0 to 15% below the measured edge of absorption, by our tests."], "structure": {"cell": {"a": 9.781, "c": 11.579}, "sites": [["Na", "6a", 0, 0, 0.25], ["Sr", "18e", 0.3522, 0, 0.25], ["Nb", "6b", 0, 0, 0], ["O", "36f", 0.0256, 0.1792, 0.4004]], "relaxed_in": "r²SCAN", "starting_structure": "a calculated one from the Materials Project"}, "values": {"filled_shells": {"Nb 4d": {"electrons_per_atom": 2.6, "centre_eV": -3.05, "lower_mark_eV": -3.3, "upper_mark_eV": -2.6}, "O 2p": {"electrons_per_atom": 5.2, "centre_eV": -1.44, "lower_mark_eV": -3.1, "upper_mark_eV": -0.3}}, "shares_within_0.3_eV_of_the_valence_band_top_percent": {"O 2p": 95, "Sr 4d": 3, "the rest": 2}, "shares_within_0.3_eV_of_the_conduction_band_bottom_percent": {"Nb 4d": 57, "Sr 4d": 21, "O 2p": 15, "the rest": 6}, "shares_of_the_highest_filled_state_percent": {"O 2p": 97, "Sr 4d": 1, "the rest": 2}, "shares_of_the_lowest_empty_state_percent": {"Nb 4d": 52, "Sr 4d": 29, "O 2p": 13, "the rest": 6}}, "ground_state": {"method": "r²SCAN", "program": "our DFT code", "energy_above_hull_meV_per_atom": 0, "magnetic_order": "none"}, "run_times": {"this_property": ["Our DFT code, r²SCAN single point with density of states, 2 runs (22 atoms, 4×4×4 k-mesh, 8×8×8 k-mesh for the density of states): 18 to 21 s each on 16 vCPUs (AMD EPYC).", "Of these, the runs added for the analysis of the shells (methods run: r²SCAN) used 4.8 vCPU-minutes.", "Of these, the runs added for the analysis of the band edges (methods run: r²SCAN) used 5.6 vCPU-minutes.", "A calculation may also rest on runs that weren't added for it."]}}